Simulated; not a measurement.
{"material": "amorphous Hf₆₇Si₂₇Zr₆ oxide", "nominal_atomic_percent": {"Hf": 22.33, "O": 66.67, "Si": 9.0, "Zr": 2.0}, "how_its_cells_were_made": "The learned potential PET-MAD-S 1.6 cooled 6 melts of about 100 atoms (starting temperature 4200 to 4500 K) at 92 to 99 K/ps, with its pressure corrected to DFT's, to 45% of their starting temperature, and then to 300 K in a few ps. VASP, in r²SCAN+rVV10 without spin, then relaxed each glass's atoms and volume at 0 K. Springs kept the hot anions from pairing. So fast a quench leaves more disorder than a real glass has, and the composition may really crystallise or unmix.", "cell": "Number 5 of 6. One cell's values scatter about the glass's.", "atoms_in_the_cell": {"Hf": 22, "O": 66, "Si": 9, "Zr": 2}, "structure": {"method": "A learned potential's quench, last relaxed in r²SCAN+rVV10 by our DFT code.", "cubic_cell_side_angstrom": 10.846, "positions_angstrom": {"Hf": [[8.36, 2.62, 8.53], [1.66, 0.32, 5.86], [10.73, 7.92, 2.62], [2.41, 5.51, 6.44], [6.67, 9.64, 4.41], [2.16, 5.64, 3.15], [1.78, 2.26, 2.34], [8.37, 6.15, 4.93], [9.21, 10.73, 6.42], [5.69, 1.91, 3.97], [8.62, 3.24, 2.86], [3.64, 4.88, 9.92], [2.7, 2.24, 8.14], [0.23, 8.1, 6.21], [7.81, 6.61, 1.71], [4.06, 10.51, 9.77], [9.93, 5.31, 8.14], [10.24, 0.55, 3.64], [5.45, 0.79, 7.11], [5.36, 6.53, 4.62], [5.61, 4.19, 6.99], [10.83, 3.41, 5.59]], "O": [[5.0, 2.72, 5.77], [9.32, 4.41, 4.43], [8.65, 4.85, 1.72], [8.57, 10.39, 4.37], [3.4, 0.61, 6.94], [10.23, 1.44, 5.56], [5.44, 5.14, 8.97], [9.53, 7.76, 0.88], [6.69, 7.24, 8.26], [1.65, 2.32, 6.39], [0.79, 4.6, 7.22], [9.73, 6.47, 6.38], [0.33, 9.95, 2.34], [4.28, 5.26, 3.12], [3.05, 8.92, 9.17], [2.19, 3.44, 9.91], [8.72, 0.69, 8.24], [0.47, 10.67, 7.61], [9.02, 7.25, 3.34], [4.73, 9.86, 0.68], [7.1, 10.66, 0.42], [7.86, 4.8, 8.63], [0.28, 2.07, 8.96], [6.78, 5.16, 5.74], [0.58, 7.35, 4.42], [4.81, 8.57, 4.43], [0.01, 9.92, 5.22], [9.29, 8.87, 7.13], [4.46, 1.6, 8.93], [2.01, 8.86, 0.67], [3.46, 4.14, 7.84], [2.44, 9.25, 5.69], [1.56, 0.87, 3.93], [1.57, 4.62, 4.78], [5.99, 0.16, 2.81], [4.44, 5.72, 6.24], [10.72, 2.62, 3.38], [2.11, 4.14, 1.95], [3.96, 2.6, 2.84], [7.16, 10.29, 6.55], [6.88, 6.42, 10.79], [2.46, 0.56, 1.42], [2.68, 6.55, 10.18], [5.39, 0.25, 5.15], [5.65, 10.12, 8.57], [2.69, 9.15, 3.05], [10.53, 4.41, 9.84], [0.49, 8.07, 9.66], [6.79, 6.01, 3.31], [7.01, 7.76, 5.23], [9.41, 3.57, 7.1], [10.7, 10.69, 10.37], [6.75, 8.71, 2.29], [9.19, 6.85, 9.21], [3.09, 6.92, 4.57], [6.28, 3.42, 2.54], [4.55, 4.26, 0.66], [7.61, 2.21, 4.29], [2.2, 0.61, 9.43], [8.71, 9.25, 9.82], [6.6, 2.44, 7.69], [8.44, 2.35, 10.46], [1.08, 6.64, 1.89], [1.62, 7.11, 7.18], [0.46, 2.39, 0.76], [9.05, 1.19, 2.09]], "Si": [[6.12, 10.01, 1.51], [2.07, 8.06, 10.1], [0.62, 0.43, 9.12], [9.76, 8.03, 10.12], [1.96, 9.96, 1.85], [6.86, 5.96, 9.26], [4.76, 3.93, 2.22], [3.19, 8.57, 4.47], [0.59, 3.16, 10.22]], "Zr": [[7.46, 9.02, 8.24], [8.89, 0.55, 0.17]]}}, "density": {"method": "The volume that VASP's r²SCAN+rVV10 gave after the learned potential's quench.", "known_error": "It was 4% from the measured density (root mean square) in 45 oxide glasses and dense films.", "g_per_cm3": 7.05}, "thermal_conductivity": {"method": "Calculated by the harmonic theory of Allen and Feldman, in r²SCAN+rVV10 without spin, by our plane-wave PAW DFT code. That relaxed the cell's atoms again at its volume, to 0.003 eV/Å, and found its force constants by perturbation theory, at 500 eV and Γ. They were interpolated to 4×4×4 wavevectors, with the long-ranged forces of the Born charges. A mode's diffusivity sums its couplings to the others by the heat flux, and we gave that sum's delta function a Gaussian's standard deviation of 1.2 meV, which is four spacings of the lower half of the modes. The modes have Bose–Einstein statistics, and the structure is frozen at every temperature. Anharmonicity, the long free paths of sound waves, any electrons' heat and a film's interfaces are left out.", "known_error": "It usually reads low, and it failed its check on films. For about 55 bulk oxide glasses at room temperature, it gave a median 0.8 of the measured value, and 0.65 to 1.1 for eight in ten. About a quarter of those were measured as diffusivities, which we multiplied by our own heat capacities. For 19 oxide and nitride films the median was 0.8 too, but that range was 0.5 to 1.6, and it predicted the changes between one laboratory's films no better than assuming none. In–Zn and In–Ga–Zn oxides read 0.45 to 0.75, and no oxide of Hf or Zr could be checked. Other temperatures are nearly unchecked, and the cold values can be much lower still, as Si₃N₄'s was at 100 K.", "at_300_k_w_per_m_k": 0.729, "along_x_y_and_z_at_300_k_w_per_m_k": [0.762, 0.768, 0.657], "by_temperature_w_per_m_k": {"100 K": 0.376, "150 K": 0.506, "200 K": 0.603, "250 K": 0.675, "300 K": 0.729, "400 K": 0.799, "500 K": 0.841, "600 K": 0.867}}, "dielectric_response": {"method": "Perturbation theory in r²SCAN+rVV10 by our DFT code, on a shifted 2×2×2 mesh, with the ions' part from the harmonic modes at Γ. One soft mode can dominate that part in a cell.", "known_error": "These weren't themselves checked against measurements. In 356 oxide cells both constants were a median 2% above those of a method in VASP, whose static constant erred by about 25% against measured oxides. That one was 1.6 to 1.8 times too high for five of nine films with much La or Zr, and only 0.4 to 0.6 of the four highest measured constants, those of Nb₂O₅, SrTa₂O₆, LaLuO₃ and a bismuth borate.", "electronic_dielectric_constant": 3.67, "static_dielectric_constant": 14.6, "mean_born_charges_e": {"Hf": 4.73, "O": -2.23, "Si": 3.71, "Zr": 4.84}}, "run_times": ["r²SCAN+rVV10 relaxation, perturbation theory with a field and Allen–Feldman sums in our DFT code (99 atoms): 713 s on 16 vCPUs (AMD EPYC)."]}